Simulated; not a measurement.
{"formula": "Ta2Pt9Cu", "space_group": "P4/mmm", "property": "orbital make-up of the electronic states", "method": {"name": "r²SCAN, with Löwdin's projections of the states", "program": "our DFT code", "known_error": "In our tests on 61 crystals, our DFT code and VASP agreed within 0.05 eV on a centre and 1 point on a share nine times in ten, but another choice of orbitals often changes a share by 10 to 60% of itself, and typically moves a centre by 0.1 eV, or by 0.3 for an early metal's d and 0.7 for a metal's p."}, "notes": ["Our DFT code projects the states on free atoms' orbitals, made orthogonal by Löwdin's method, and our own script averages over energy, so counts and shares are approximate.", "A shell's centre is the mean energy of the middle 80% of its filled states, over all its element's atoms, and its marks are the means around their 10% and 90% points. Its count includes its share of the bonds, so a formally empty shell has one too.", "Energies are from the Fermi level, and states are counted down to −12 eV, or −17 for Ta 5d. A shell may have gaps between its marks, so its centre is a mean and needn't be a level. Weight in a distant band can pull a mark far out, and the centre too.", "Densities of states are of both spins, and are converged to about 5%, except beside narrow peaks and in dips. Those at the Fermi level are averaged over about 0.1 eV, so beside a steep edge they take in its tail.", "The rest of the states lies in shells that aren't named, such as most elements' outer s, or in no orbital, as between the atoms. Most metals' empty p shells aren't projected on, so their neighbours' counts and shares take in part of that weight.", "These states are calculated without spin–orbit coupling, which would split Pt 5d and Ta 5d."], "values": {"filled_shells": {"Ta 5d": {"electrons_per_atom": 3.8, "centre_eV": -4.23, "lower_mark_eV": -7.0, "upper_mark_eV": -1.2}, "Pt 5d": {"electrons_per_atom": 8.9, "centre_eV": -3.89, "lower_mark_eV": -6.4, "upper_mark_eV": -1.2}, "Cu 3d": {"electrons_per_atom": 9.8, "centre_eV": -1.89, "lower_mark_eV": -3.7, "upper_mark_eV": -0.8}}, "states_at_the_fermi_level_per_eV_per_atom": 0.44, "mean_states_per_eV_per_atom_in_ranges_from_the_fermi_level": {"−1.5 to 0 eV": 0.91, "−0.3 to 0 eV": 0.64, "0 to 0.3 eV": 0.24, "0 to 1.5 eV": 0.65}, "shares_at_the_fermi_level_percent": {"Pt 5d": 72, "Ta 5d": 9, "Cu 3d": 8, "the rest": 12}, "states_at_the_fermi_level_per_eV_per_atom_of_its_element": {"Ta 5d": 0.22, "Pt 5d": 0.42, "Cu 3d": 0.4}}, "structure": {"cell": {"a": 3.957, "c": 11.689}, "sites": [["Ta", "2g", 0, 0, 0.3222], ["Pt", "1c", 0.5, 0.5, 0], ["Pt", "2e", 0, 0.5, 0.5], ["Pt", "2h", 0.5, 0.5, 0.334], ["Pt", "4i", 0, 0.5, 0.1668], ["Cu", "1a", 0, 0, 0]], "relaxed_in": "r²SCAN", "starting_structure": "a calculated one from the Alexandria database"}, "ground_state": {"method": "r²SCAN", "program": "our DFT code", "energy_above_hull_meV_per_atom": 7, "magnetic_order": "none"}, "notes_on_the_results": {"notes": ["Within 1.5 eV of the Fermi level the density of states, per eV and atom and averaged over about 0.1 eV, is highest (1.35) at −1.30 eV. Within 1.5 eV of the Fermi level it is lowest (0.078) at +0.35 eV."]}, "run_times": {"this_property": ["Our DFT code, r²SCAN single point with density of states (12 atoms, 243 k-points, 1,734-point k-mesh for the density of states): 28 s on 16 vCPUs (AMD EPYC)."]}}